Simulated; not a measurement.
{"formula": "LaInBi2", "space_group": "P4/mmm", "property": "optical response and colour of a metal", "method": {"name": "r²SCAN+rVV10", "program": "dft", "known_error": "In our tests on 21 metals, its reflectance near 633 nm missed the measured one by 4 percentage points in the median, but by 19 to 28 in copper, TiN and AuAl₂, and in an earlier test by 38 in VN."}, "notes": ["The spectrum is that of independent particles, without local fields or spin–orbit coupling. The free electrons' damping isn't calculated, but taken as 0.1 eV. The transitions between bands are smeared by 0.1 eV, and their lifetimes, which would smooth peaks and dips, are left out.", "A reflectance is a flat surface's at normal incidence, and the colour is that of its mirror reflection in daylight. They and ε are means over polarisations. The film is free-standing and has that mean ε, and the sunlight is AM1.5G. The sphere is far smaller than the wavelength, and a value for a range is a mean over photon energy. The dip is the lowest clear local minimum from 390 to 750 nm, and its place is only rough.", "r²SCAN+rVV10 misplaces the f levels of La, so the transitions from or to them are unreliable.", "The lowest plasmon is taken as the first energy at which ε₁ rises through zero with an ε₂ under 2, or under 5 if that zero is sharp. The strongest peak of energy loss can lie far higher. Over 8 eV ε₁ often grazes zero, so the plasmon can be many eV wide, and another zero could have counted. Its energy hasn't been tested against measurement."], "values": {"unscreened_plasma_energy_of_free_electrons_eV": 4.62, "least_unscreened_plasma_energy_over_polarisations_eV": 4.01, "polarisation_of_plasmon_and_onset": "along c", "lowest_plasmon_eV": 10.95, "interband_onset_eV": null, "reflectance_percent": {"450 nm": 51, "550 nm": 53, "633 nm": 57, "650 nm": 58}, "permittivity_at_633_nm": {"ε1": -4.1, "ε2": 14}, "dip_in_reflectance": {"wavelength_nm": 400, "reflectance_percent": 48}, "interband_ε2": {"0.5 eV": 100, "0.75 eV": 59, "1 eV": 33, "1.25 eV": 24, "1.5 eV": 21, "2 eV": 14, "3 eV": 13, "5 eV": 7.6}, "plasmonic_quality_−ε1/ε2_at_633_nm": 0.28, "colour_CIELAB": {"L*": 78, "a*": 2, "b*": 2, "C*": 3}, "sunlight_absorbed_by_an_opaque_piece_percent": 38, "daylight_through_a_10_nm_film_percent": 30, "width_of_hyperbolic_range_eV": 0.0, "absorption_of_a_small_sphere_in_water_um2_per_um3": {"400 to 700 nm": 17, "700 to 1350 nm": 5.2}, "mean_interband_ε2_from_800_to_2500_nm": 43}, "structure": {"cell": {"a": 4.318, "c": 6.626}, "sites": [["La", "1a", 0, 0, 0], ["In", "1b", 0, 0, 0.5], ["Bi", "2h", 0.5, 0.5, 0.2457]], "relaxed_in": "r²SCAN+rVV10", "starting_structure": "a calculated one from the Alexandria database"}, "ground_state": {"method": "r²SCAN+rVV10", "program": "dft", "energy_above_hull_meV_per_atom": 88, "magnetic_order": "none"}, "notes_on_the_results": {"notes": ["The free electrons' plasma energy is 4.62 eV (4.0 across c and 5.6 along c). The plasmon is given for light polarised along c, where the crystal conducts best. With the transitions between bands, the lowest plasmon lies at 10.95 eV, where that polarisation's ε₁ rises through zero and ε₂, with the free electrons' part, is 0.77.", "Up to 8 eV, the mean ε₂ of the transitions between bands has a local peak of 16 at 3.5 eV. For light polarised along c, the ε₂ of the transitions between bands is already over 1 at 0.3 eV, the lowest energy that is looked at, so no onset is given. A clear window, in which it stays under 1 just above the plasmon, is looked for only where the plasmon lies under 5 eV.", "At 633 nm, by axis, ε is 0.90 + 16i across c and −14 + 12i along c. Depending on the polarisation, it reflects 49% across c and 73% along c, a contrast of 25 points by the unrounded values.", "The absorption of a small sphere of it in water has no strong, clear peak between 0.5 and 5 eV, but rises to 71 μm² per μm³ by 5 eV. The sphere's plasmon needs ε₁ near −3.5 and a small ε₂.", "From 1.87 eV to 3.44 eV, ε₁ is negative for one polarisation and positive for another. But to count as hyperbolic it has to be larger in size than ε₂ in both, and no such range is 0.05 eV wide. Within that stretch it comes nearest at 3.20 eV, where ε is 2.5 + 15i across c and −4.3 + 11i along c.", "The remaining notes are on the crystal's structure and ground state.", "Another structure of this formula, one built by analogy with a form of LaGaBi₂, in space group P6/mmm, lies 80 meV per atom below the crystal."]}, "run_times": {"this_property": ["r²SCAN+rVV10 single point with independent-particle optics (4 atoms, 490 k-points, 245-point k-mesh for the optics, 75 bands, k·p interpolation between the k-points): 54 s on 4 vCPUs (Intel Xeon)."]}}